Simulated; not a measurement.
{"formula": "Mg3PdAu2Ga3", "space_group": "P-62m", "property": "surface energy and work function", "of": {"face": "(1 0 -1 0)", "termination": "Mg, with Au at 0.30 Å beneath it as cut"}, "method": {"name": "r²SCAN on a slab", "program": "dft", "known_error": "In our r²SCAN tests, work functions were 0.2 eV too low on average and up to 0.7 (37 faces of 16 crystals), and five elements' mean surface energies within 21% of measurement; compounds' are untested."}, "notes": ["The surface stress is rough: in our test on one face of a metal, it went from 0.8 to 1.9 N/m with the mesh and the thickness.", "The cut breaks 16.5 Mg–Au (2.83 Å), 16.5 Mg–Ga (3.02 Å) and 8.3 Au–Ga (2.70 Å) bonds per nm², for the two new faces together.", "The slab is bare and stoichiometric. A learned potential (PET-OMat) chose its cut and starting positions, from which r²SCAN relaxed it. A reconstruction may have been missed, and no other thickness was tried.", "The values leave out spin–orbit coupling."], "values": {"surface_energy_J_per_m2": 1.12, "work_function_eV": 4.24, "tensile_surface_stress_averaged_over_directions_N_per_m": 1.2, "outer_atoms_move_out_from_slab_middle_A": {"Mg": -0.02}}, "structure": {"cell": {"a": 7.364, "c": 3.284}, "sites": [["Mg", "3f", 0.381, 0, 0], ["Pd", "1a", 0, 0, 0], ["Au", "2d", "1/3", "2/3", 0.5], ["Ga", "3g", 0.7251, 0, 0.5]], "relaxed_in": "r²SCAN", "starting_structure": "a calculated one from the Open Quantum Materials Database", "slab": {"atoms": 18, "thickness_A": 12.8, "surface_cell": {"a": 3.28, "b": 7.36, "gamma": 90.0}}}, "ground_state": {"method": "r²SCAN", "program": "dft", "energy_above_hull_meV_per_atom": 0, "magnetic_order": "none"}, "run_times": {"this_property": ["The learned potential PET-OMat, first guess at the structure, which DFT may not use (9 atoms): 13 s on 4 vCPUs (AMD EPYC).", "The learned potential PET-OMat, screening and relaxations of candidate slabs, 3 runs (at most 112 atoms): from 34 s (1 face) to 2.7 min (10 faces) on 16 vCPUs, summing to 4.8 min.", "r²SCAN relaxation in a fixed cell, 5 runs (cell with vacuum): from 16 s (18 atoms, 55 k-points, 6 steps) to 6.2 min (90 atoms, 15 k-points, 6 steps) on 16 vCPUs (AMD EPYC), summing to 10 min.", "r²SCAN single point, 7 runs: from 26 s (18 atoms, 136 k-points, cell with vacuum) to 5.4 min (90 atoms, 28 k-points, cell with vacuum) on 16 vCPUs, summing to 12 min.", "r²SCAN single point, 3 runs (9 atoms): from 90 s (1,323 k-points) to 1.9 min (1,496 k-points) on 4 vCPUs (Intel Xeon), summing to 5.2 min.", "Together these used 7.7 vCPU-hours.", "These runs were for 5 cuts of its faces together."]}}